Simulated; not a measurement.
{"formula": "Ca7Pd3", "space_group": "P6_3mc", "property": "orbital make-up of the electronic states", "method": {"name": "r²SCAN, with Löwdin's projections of the states", "program": "our DFT code", "known_error": "In our tests on 61 crystals, our DFT code and VASP agreed within 0.05 eV on a centre and 1 point on a share nine times in ten, but another choice of orbitals often changes a share by 10 to 60% of itself, and typically moves a centre by 0.1 eV, or by 0.3 for an early metal's d and 0.7 for a metal's p."}, "notes": ["Our DFT code projects the states on free atoms' orbitals, made orthogonal by Löwdin's method, and our own script averages over energy, so counts and shares are approximate.", "A shell's centre is the mean energy of the middle 80% of its filled states, over all its element's atoms, and its marks are the means around their 10% and 90% points. Its count includes its share of the bonds, so a formally empty shell has one too.", "Energies are from the Fermi level, and states are counted down to −12 eV. A shell may have gaps between its marks, so its centre is a mean and needn't be a level. Weight in a distant band can pull a mark far out, and the centre too.", "Densities of states are of both spins, and are converged to about 5%, except beside narrow peaks and in dips. Those at the Fermi level are averaged over about 0.1 eV, so beside a steep edge they take in its tail.", "The empty d shell of Ca is projected on for the shares, and not for the counts.", "The d shell of Ca is wide enough to take in part of the neighbours' states, so its weight at the Fermi level can be too high."], "caution": "Some of these results are doubtful; see the notes after them.", "structure": {"cell": {"a": 10.201, "c": 6.556}, "sites": [["Ca", "2b", "1/3", "2/3", 0], ["Ca", "6c", 0.1256, 0.8744, 0.224], ["Ca", "6c", 0.4594, 0.5406, 0.5306], ["Pd", "6c", 0.1881, 0.8119, 0.7976]], "relaxed_in": "r²SCAN", "starting_structure": "a calculated one from the Open Quantum Materials Database"}, "values": {"filled_shells": {"Pd 4d": {"electrons_per_atom": 9.7, "centre_eV": -2.95, "lower_mark_eV": -3.2, "upper_mark_eV": -2.7}}, "states_at_the_fermi_level_per_eV_per_atom": 0.61, "mean_states_per_eV_per_atom_in_ranges_from_the_fermi_level": {"−1.5 to 0 eV": 0.46, "−0.3 to 0 eV": 0.47, "0 to 0.3 eV": 0.55, "0 to 1.5 eV": 0.96}, "shares_at_the_fermi_level_percent": {"Ca 3d": 55, "Pd 4d": 4, "the rest": 42}, "states_at_the_fermi_level_per_eV_per_atom_of_its_element": {"Ca 3d": 0.48, "Pd 4d": 0.071}}, "ground_state": {"method": "r²SCAN", "program": "our DFT code", "energy_above_hull_meV_per_atom": 19, "magnetic_order": "none"}, "notes_on_the_results": {"notes": ["Within 1.5 eV of the Fermi level the density of states, per eV and atom and averaged over about 0.1 eV, is highest (1.38) at +1.00 eV. Within 1.5 eV of the Fermi level it is lowest (0.28) at the lower end of that range.", "The rest of the states lies in shells that aren't named, such as most elements' outer s, or in no orbital, as between the atoms. At the Fermi level it is so large that the named shells are a poor description. Most metals' empty p shells aren't projected on, so their neighbours' counts and shares take in part of that weight.", "The remaining notes are on the crystal's structure and ground state.", "The crystal lies 19 meV per atom above another structure of this formula, one built by analogy with a form of Sr₇Pt₃, in space group Pnma."]}, "run_times": {"this_property": ["Our DFT code, r²SCAN single point with density of states, 2 runs (20 atoms, 96 k-points, 640-point k-mesh for the density of states): 58 s to 3.6 min each on 16 vCPUs.", "Of these, the runs added for the analysis of the shells (methods run: r²SCAN) used 15 vCPU-minutes.", "Of these, the runs added for the analysis of the Fermi level (methods run: r²SCAN) used 58 vCPU-minutes.", "A calculation may also rest on runs that weren't added for it."]}}